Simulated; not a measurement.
{"title": "HBr turning OH into H₂O, on bare hexagonal La₂O₃(0001) (after 1 HBr)", "sort": "an anion's removal by an acid", "process": "chemical etching, by neutral molecules or atoms in a vacuum, with no ions, light or solvent", "equation": "*La + *OH + HBr(g) → *La–Br + H₂O(g)", "notation": "A star marks an atom that is bound to the rest of the solid, a dot a dangling bond, and (g) one molecule or atom in the gas. A cation is written with every halogen that touches it, shared ones included, and without its other anions, so that isn't its valence.", "surface": "bare hexagonal La₂O₃(0001). The surface had already been through *La + *O + HBr(g) → *La–Br + *O–H. Each earlier step gave the lowest such product that a search found, whatever its barrier.", "molecules": ["HBr, hydrogen bromide"], "series": [{"series": "A molecule parts over two of the surface's atoms (the etchant: HBr; the proton's relay: none; the earlier steps: 1 × HBr on one anion; the atoms to which its halves are drawn: a cation and OH)", "what_changes": "the surface and its site", "here": "bare hexagonal La₂O₃(0001); La and OH"}, {"series": "A molecule parts over two of the surface's atoms (the etchant: HX; the proton's relay: none; the surface: bare hexagonal La₂O₃(0001); the earlier steps: 1 × HX on one O; the atoms to which its halves are drawn: La and OH)", "what_changes": "the halogen X", "here": "Br"}], "method": {"slab": "The slab was cut from the bulk crystal, with 2 layers of five planes, of which the lowest is held. Its back is bare and relaxed. For this record DFT relaxed all but the 45 held atoms of the slab's 92 (La₃₆HO₅₄Br), in a periodic cell of 11.79 by 11.79 Å at 120° (1.20 nm²) that is 25 Å high. The cell's sides and the held atoms' places were set beforehand, with our DFT code, another plane-wave PAW code.", "dft": "Plane-wave PAW DFT in VASP 6.6.1, with a cutoff of 500 eV, the Γ point alone, Gaussian smearing of 0.01 eV and a dipole correction. Each gas is one molecule in a box, at the same cutoff. The PAW datasets are VASP's Br_GW, H_GW, La_GW and O_GW_new, whose projectors are applied in real space on slabs. Structures were converged on r²SCAN+rVV10's own forces, to 0.03 eV/Å unless a doubt says otherwise, by our optimiser, in which a learned potential only chooses the next point. Each energy is then a single point from a fresh start, with its total moment held at a whole number. Where a closed shell on a slab had orbitals that polarise easily, or a narrow gap, a start with opposed moments was tried too, and a triplet if that won, if the gap was narrow or, in r²SCAN+rVV10, if one atom had filled and empty levels close together. A molecule with a small gap was tried at other total moments. Other methods began from r²SCAN+rVV10's moments, and on a slab kept an open shell's total. The lowest state is given, and that search can miss a lower one. The values in HSE06-D3(BJ), rev-vdW-DF2 and RPBE are such single points on r²SCAN+rVV10's structures, and not those methods' own minima or saddles. RPBE has no dispersion term, so can put a state that dispersion binds, as it does a large adsorbed molecule, far too high. Short launches in RPBE start each run, seed its spins, and print the charges of r²SCAN+rVV10's orbitals, which they then hold still. Their energies and forces, of which VASP can warn, aren't used. HSE06's exact exchange is on VASP's coarser grid (PRECFOCK = Fast), which by an estimate puts about 1% of such cases off by 0.02 to 0.05 eV, or over 10% of a small value.", "search": "Paths were searched with the potential PET-MAD (PET-MAD-S 1.6, learned from r²SCAN without spin), with D3(BJ) added. From 3 choices of reacting atoms it relaxed 240 poses with the bonds half made, tried to climb from 21 of them to saddles, and drove the bonds from 78 other starts, and found 0 paths. A path, or another reaction altogether, may exist. Beside those counts, a second search from 29 new starts, with another learned potential, offered DFT no further path. The lowest product was also sought by a second search, from new starts.", "zero_point_terms": "They are harmonic, from the vibrations of 16 atoms at and around the reacting bonds, with all the others held. DFT's are from central differences of 0.03 Å, which soften the turning of an X–H, so that a free H₂'s or HF's reads up to about 200i cm⁻¹. "}, "known_errors": ["This sort of step hasn't been checked against measurements. Where 17 saddles from the same search were set against experiments, mostly for small molecules on silicon and metals, r²SCAN+rVV10's energy from the gas was off by 0.38 eV on average (70% of their mean size), and too low in 16. These checks, and any counts of repeated searches, are from calculations in our DFT code, another code. The quickest 26 of 28 steps that were searched afresh in both codes had the same sort of outcome, though in one a search found only a part of the path. Their r²SCAN+rVV10 barriers and other energies differed by a mean 0.018 eV (under 2%), and by at most 0.05 eV but for two reaction energies (0.13 and 0.28 eV), whose searches probably found different products. The other 2 weren't compared.", "In a random 44 steps with a whole barrier, a harder search from another seed moved that by a mean 0.04 eV (3%), and lowered no highest saddle by over 0.05 eV, but in two it found only a barrier 0.3 or 0.5 eV (5 or 48%) higher. Of eight with a partial or stray path, it lowered one by 1.05 eV (75% of those barriers' mean). Of 11 with no barrier, it gave a saddle in one. ", "Energies are electronic ones, extrapolated to no smearing, with no zero-point, thermal or entropy terms and no spin–orbit coupling. They hold for this slab and coverage, and the slab's size wasn't varied for this case.", "A surface that earlier steps prepared may not be in its lowest form. "], "reacting_bonds": {"mechanism_searched": "The molecule's Br goes to La. Its H goes to OH, which leaves as H₂O.", "where_the_product's_search_began": "over two bonded atoms", "bonds_to_form": ["La74–Br93", "O82–H94"], "bonds_to_break": ["Br93–H94"], "bonds_free_to_break_or_stay": ["O82–La73", "O82–La74", "O82–La79"]}, "outcome": "No path for this step was found, so the barrier is unknown. The search ended thus: “The search with the potential found no path.” The product is the lowest that a separate search with the potential found, relaxed by DFT. That was the first search's, and a lower one was then found.", "values": [{"quantity": "barrier", "definition": "No path was found.", "eV": null}, {"quantity": "reaction energy", "definition": "The energy of the products apart less that of the reactants apart. It's negative where the step releases energy.", "eV": {"r²SCAN+rVV10": -0.62, "HSE06-D3(BJ)": -0.85, "rev-vdW-DF2": -0.56, "RPBE": -0.57}, "agreement": "The slab's 3 methods with dispersion agree on the sign, and span 0.29 eV, or 47% of r²SCAN+rVV10's value. RPBE, without dispersion, has the same sign as r²SCAN+rVV10.", "zero_point_term_to_add_eV": {"r²SCAN+rVV10": 0.08}}, {"quantity": "reaction energy to the lowest product found", "definition": "The same equation's energy, to the lowest product of a separate search over sites and conformers, which a learned potential proposed and DFT relaxed. No path to that product was calculated. This case's series take this value. Its route or site: over two bonded atoms. In it La73 is bonded to O85, O84, O67, O64, O68 and Br91; La74 is bonded to O83, O86, O69, O65, O68 and Br91; La79 is bonded to O88, O90, O70, O65, O64, Br91 and Br93; Br93 is bonded to La78, La79 and La76. The lowest product also has La60–O87, La73–Br91 and La74–Br91 formed, and La81–Br91 parted, which its energy includes. r²SCAN+rVV10 chose that product, and in RPBE the record's other one is lower.", "eV": {"r²SCAN+rVV10": -0.69, "HSE06-D3(BJ)": -0.97, "rev-vdW-DF2": -0.6}}], "states": {"about": "All of these are r²SCAN+rVV10's, unless a key names another method. An atom's number is its place in the cell, and a bonded neighbour is any atom within about 1.3 times the sum of the covalent radii, which at a saddle can be a mere contact. Stiff vibrations are the harmonic ones above 1300 cm⁻¹, of the atoms around the reacting bonds alone. A slab's gap and edges are those of the whole thin slab at its k-points, surface states and underside included, so they aren't the material's own. Where a molecule has no bound empty level, its LUMO is a state of its box. The dipole is the whole cell's, and is positive where its positive end is on top. Bader's charges are from VASP's smooth valence density, in basins that critic2 found, and in tests lay up to 0.23 e from those of our DFT code (about 6% of Si's, and 10% of H's). ", "in_order": [{"state": "the surface before the step", "is": "a minimum", "lengths_Å": {"O82–La73": 2.57, "O82–La74": 2.45, "O82–La79": 2.61}, "stiff_vibrations_per_cm": [3672], "bonded_neighbours_Å": {"La73": "O84 2.32, O85 2.32, O64 2.45, O82 2.57, O67 2.67, O68 2.74", "La74": "O83 2.32, O86 2.33, O82 2.45, O69 2.58, O68 2.63, O65 2.65", "La79": "O88 2.30, O90 2.36, O65 2.55, O82 2.61, O64 2.79, O70 2.83, Br91 3.15", "O82": "H92 0.97, La74 2.45, La73 2.57, La79 2.61"}, "bader_charges_e": {"La73": 2.1, "La74": 2.1, "La79": 2.08, "O82": -1.4}, "gap_eV": {"r²SCAN+rVV10": 4.26, "HSE06-D3(BJ)": 5.22}, "band_edges_from_the_vacuum_eV": {"r²SCAN+rVV10": {"highest_filled": -6.19, "lowest_empty": -1.93}, "HSE06-D3(BJ)": {"highest_filled": -6.82, "lowest_empty": -1.6}}, "dipole_e_Å": -0.36}, {"state": "the arriving gas", "is": "a molecule of HBr", "lengths_Å": {"Br93–H94": 1.42}, "stiff_vibrations_per_cm": [2650], "bonded_neighbours_Å": {"Br93": "H94 1.42", "H94": "Br93 1.42"}, "bader_charges_e": {"Br93": -0.13, "H94": 0.13}, "homo_lumo_gap_eV": {"r²SCAN+rVV10": 6.77, "HSE06-D3(BJ)": 7.31}}, {"state": "the surface after the step", "is": "a minimum", "lengths_Å": {"La74–Br93": 3.11}, "bonded_neighbours_Å": {"La73": "O85 2.31, O84 2.32, O64 2.39, O67 2.54, O68 2.76, Br93 3.11", "La74": "O86 2.30, O83 2.31, O69 2.49, O68 2.61, O65 2.66, Br93 3.11", "La79": "O88 2.29, O90 2.34, O65 2.50, O70 2.65, O64 2.85, Br93 3.13, Br91 3.35", "Br93": "La74 3.11, La73 3.11, La79 3.13"}, "bader_charges_e": {"La73": 2.05, "La74": 2.05, "La79": 2.06, "Br93": -0.74}, "gap_eV": {"r²SCAN+rVV10": 4.08, "HSE06-D3(BJ)": 5.08}, "band_edges_from_the_vacuum_eV": {"r²SCAN+rVV10": {"highest_filled": -6.49, "lowest_empty": -2.42}, "HSE06-D3(BJ)": {"highest_filled": -7.09, "lowest_empty": -2.02}}, "dipole_e_Å": -0.62, "other_bonds_since_the_reactants": "La73–Br93, La78–Br91 and La79–Br93 formed"}, {"state": "the leaving gas", "is": "a molecule of H₂O", "lengths_Å": {"O82–H94": 0.96}, "stiff_vibrations_per_cm": [1638, 3784, 3887], "bonded_neighbours_Å": {"O82": "H94 0.96, H92 0.96", "H94": "O82 0.96"}, "bader_charges_e": {"O82": -1.24, "H94": 0.62}, "homo_lumo_gap_eV": {"r²SCAN+rVV10": 7.2, "HSE06-D3(BJ)": 7.96}}]}, "structures": {"about": "Positions in Å of the reacting groups and the atoms that hold them, with the vacuum along +z. The minima and saddles are r²SCAN+rVV10's. The slab is periodic in its plane, so two bonded atoms may be printed a cell apart.", "the surface before the step": "O64 0.24 0.27 14.24; O65 -1.83 3.28 14.28; O67 3.92 0.02 14.16; O68 1.86 3.39 14.23; O69 0.05 6.79 14.24; O70 -4.17 0.17 14.11; La73 2.03 1.09 15.71; La74 0.01 4.62 15.64; La79 -2.00 1.14 15.65; O82 0.04 2.40 16.68; O83 -1.97 5.67 16.24; O84 2.06 -1.17 16.24; O85 3.95 2.27 16.24; O86 1.95 5.69 16.35; O88 -3.90 2.27 16.31; O90 -2.01 -1.19 15.32; Br91 -0.78 -0.32 18.16; H92 -0.06 2.06 17.58", "the surface after the step": "O64 0.30 0.35 14.28; O65 -1.82 3.21 14.36; O67 3.87 -0.01 14.20; O68 1.84 3.40 14.27; O69 0.03 6.77 14.25; O70 -4.15 0.22 14.17; La73 2.10 1.04 15.68; La74 0.01 4.68 15.61; La79 -2.11 1.08 15.63; O83 -1.99 5.68 16.22; O84 1.99 -1.18 16.34; O85 3.97 2.28 16.23; O86 1.93 5.71 16.35; O88 -3.94 2.27 16.34; O90 -1.92 -1.20 15.08; Br91 -2.12 -1.21 18.08; Br93 0.00 2.30 17.60"}, "run_times": ["search for the lowest product with the learned potential PET-MAD and D3(BJ), 2 runs (92 to 94 atoms): 234 to 250 s each on 16 vCPUs (AMD EPYC).", "r²SCAN+rVV10 relaxation in VASP, with the learned potential PET-MAD choosing the steps, 9 runs (90 to 92 atoms): 717 to 1,823 s each on 32 vCPUs (AMD EPYC, Intel Xeon).", "r²SCAN+rVV10 single point in VASP, after a rough start in RPBE, 9 runs (90 to 92 atoms): 419 to 721 s each on 32 vCPUs (AMD EPYC, Intel Xeon).", "r²SCAN+rVV10 relaxation of a molecule in VASP, with the learned potential PET-MAD choosing the steps, 2 runs (2 to 3 atoms): 61 to 131 s each on 8 vCPUs (AMD EPYC).", "r²SCAN+rVV10 single point of a molecule in VASP, after a rough start in RPBE, 2 runs (2 to 3 atoms): 95 to 110 s each on 8 vCPUs (AMD EPYC).", "relaxations with the learned potential PET-MAD and D3(BJ), 2 runs (91 to 92 atoms): 132 to 215 s each on 8 vCPUs (AMD EPYC, Intel Xeon).", "search for the step's paths with the learned potential PET-MAD and D3(BJ), 2 runs (94 atoms): 6,129 to 11,588 s each on 16 vCPUs (AMD EPYC).", "starts for a second search with the learned potential PET-MAD and D3(BJ), 2 runs (94 atoms): 285 to 297 s each on 8 vCPUs (AMD EPYC, Intel Xeon).", "searches for saddles and their ends with a learned potential, and not DFT, 2 runs (94 atoms): 102 to 111 s each on one shared H100.", "first guesses at the step's saddles with the learned potential PET-MAD and D3(BJ) (94 atoms): 201 s on 16 vCPUs (Intel Xeon).", "relaxations with a learned potential, and not DFT (91 atoms): 7 s on one shared H100.", "checks of the proposed structures with the learned potential PET-MAD and D3(BJ) (94 atoms): 53 s on 8 vCPUs (AMD EPYC).", "rev-vdW-DF2 single point in VASP, after a rough start in RPBE, 3 runs (91 to 92 atoms): 537 to 978 s each on 16 vCPUs (AMD EPYC).", "RPBE single point in VASP, after a rough start in RPBE, 3 runs (91 to 92 atoms): 416 to 1,087 s each on 16 vCPUs (AMD EPYC, Intel Xeon).", "HSE06-D3(BJ) single point in VASP, after a rough start in RPBE, 3 runs (91 to 92 atoms): 901 to 1,110 s each on 32 vCPUs (AMD EPYC).", "rev-vdW-DF2 single point of a molecule in VASP, after a rough start in RPBE, 2 runs (2 to 3 atoms): 31 to 32 s each on 8 vCPUs (AMD EPYC).", "RPBE single point of a molecule in VASP, after a rough start in RPBE, 2 runs (2 to 3 atoms): 15 s each on 8 vCPUs (AMD EPYC).", "HSE06-D3(BJ) single point of a molecule in VASP, after a rough start in RPBE, 2 runs (2 to 3 atoms): 23 s each on 8 vCPUs (AMD EPYC).", "r²SCAN+rVV10 force constants by finite differences in VASP, 2 runs (91 to 92 atoms): 18,804 to 20,120 s each on 32 vCPUs (AMD EPYC).", "r²SCAN+rVV10 force constants by finite differences in VASP, 2 runs (2 to 3 atoms): 238 to 341 s each on 8 vCPUs (AMD EPYC)."]}